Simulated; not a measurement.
{"formula": "Cu2FeIrO4", "space_group": "P-3m1", "property": "magnetocrystalline anisotropy and orbital moments", "method": {"name": "r²SCAN with spin–orbit coupling, in the projected form, by second variation", "program": "dft", "known_error": "On insulators with first-row d³ or high-spin d⁵ ions in our tests, it missed the measured anisotropy by up to 0.35 meV per magnetic atom. On eight of those in the DFT code, second variation missed by up to 0.13 meV, which was half of that crystal's measured value, and gave the wrong sign for one with a tiny anisotropy. r²SCAN has no unique form for spins that can tilt. On 60 random magnets with small cells, in the DFT code but with older PAW data and coarser k-meshes, the spin–orbit part in its multicollinear form, which we trust less, differed from the projected form's by a median of 21%, and had the other sign for 6. In the projected form, second variation came within 10% of self-consistent runs for 56 of the 58 of those that had both."}, "notes": ["These values belong to the calculated collinear order, which may well not be the real one, and another order would have others.", "With so heavy an element, second variation can be a third off a self-consistent result.", "None of the insulators with first-row d³ or high-spin d⁵ ions that we set against measurement had a measured anisotropy over 0.3 meV per magnetic atom. Where the calculated one was larger, PBE and r²SCAN have differed by as much as a factor of two or three.", "The anisotropy is for 0 K, and includes the dipolar energy. We haven't tested the orbital moments against measurements.", "An element's sites are numbered as they come in the structure.", "The remaining notes are on the crystal's structure and ground state.", "r²SCAN binds monovalent Cu in oxides too weakly against divalent Cu and the metal, by about 0.1 eV for each Cu atom in our test against measurement. So it makes Cu₂O unstable against CuO and Cu, though the real one is stable.", "In our tests on oxides, the gap in r²SCAN with a U missed measured ones by 0.5 eV on average, and was about as often too wide as too narrow.", "With spin–orbit coupling a gap in r²SCAN+U is usually too narrow, so it needn't be nearer the real one than the gap without.", "r²SCAN+U can choose the wrong magnetic order, or give one to a crystal that really has none."], "caution": "The crystal's structure or ground state is in some doubt; see the notes after the results.", "values": {"anisotropy_constant_MJ_per_m3": 0.7, "anisotropy_energy_meV_per_magnetic_atom": 0.41, "easy_axis": "[0.09 0.18 1]", "hard_axis": "a", "direction_is_clear_of_the_known_error": true, "orbital_moments_μB": {"spins along [0.09 0.18 1]": {"Fe": 0.026}, "spins along [0.50 1 −0.01]": {"Fe": 0.019}}}, "structure": {"cell": {"a": 3.12, "c": 11.278}, "sites": [["Cu", "2d", "1/3", "2/3", 0.2493], ["Fe", "1a", 0, 0, 0], ["Ir", "1b", 0, 0, 0.5], ["O", "2d", "1/3", "2/3", 0.0878], ["O", "2d", "1/3", "2/3", 0.4124]], "relaxed_in": "r²SCAN+U (U = 2.5 eV on Fe)", "starting_structure": "a calculated one from the Open Quantum Materials Database"}, "ground_state": {"method": "r²SCAN+U", "program": "dft", "energy_above_hull_meV_per_atom": 114, "magnetic_order": "antiferromagnetic"}, "notes_on_the_results": {"notes": ["In the calculated order, spins are opposed in 2/3 of the Fe–Fe pairs at 3.12 Å. The real crystal's pattern can be another.", "Spin–orbit coupling is added to the collinear state by second variation. In r²SCAN the spin moments within atomic spheres are Fe ±3.90, O1 ±0.09 μB. This calculation leaves out the U, so its moments and gap differ from the ground state's. Without spin–orbit coupling, and on a rough k-mesh, the gap is about 0.4 eV.", "The easiest direction is [0.09 0.18 1]. Spins along [0.50 1 −0.01] cost 0.41 meV per magnetic atom more, and along a, the hardest, 0.50. The barrier between the first two is K = 0.70 MJ/m³. The order has less symmetry than the crystal, and this is for the domain whose spins are reversed by the shortest step along [110] and kept by that along a.", "In meV per magnetic atom, the energy along [0.50 1 −0.01] less that along [0.09 0.18 1] is made of +0.43 from spin–orbit coupling in second variation and −0.02 from the dipolar fields between the atoms (without a sample's shape). Half the change in each element's spin–orbit energy is Cu +0.15, Fe +0.20, Ir +0.03, O +0.02. That splits what two elements cause together equally between them, and would add up to the first part if second order were exact.", "Orbital moments are means over a site's atoms, projected on orthogonalised (Löwdin) atomic orbitals, in second variation, and positive where parallel to the atom's spin.", "The dipolar part is summed over the spin density of the run without spin–orbit coupling. It leaves out each atom's field on itself, taking an atom to be all the points that lie nearest to it. With touching spheres as the atoms, it would be −0.01 meV per magnetic atom, in place of −0.02.", "In its projected form, r²SCAN sees the spin density only along the direction that is being tested, so a tilt of the spins away from that direction has no exchange field.", "The finest k-mesh has 480 points, with a smearing of 0.05 eV. The directions are compared by their free energies at that smearing. The PAW data and the cutoff, of 627 eV, are the defaults of the DFT code.", "The remaining notes are on the crystal's structure and ground state.", "In its magnetic order, a distortion shifts atoms by up to 0.01 Å, which is averaged out in the structure that is given.", "The ground state's band edges weren't searched for again with spin–orbit coupling, so its gap with that may be too wide."]}, "run_times": {"this_property": ["r²SCAN single point (32 atoms, 60 k-points, spin-polarised): 48 s on 8 vCPUs (Intel Xeon).", "NumPy and SciPy, dipolar sum over the spin density: 21 s on 8 vCPUs (Intel Xeon).", "r²SCAN single point with force-theorem magnetic anisotropy, continued from the converged state, 2 runs (32 atoms, 60 k-points, spin-polarised): 2.4 min and 7.5 min (480-point k-mesh for the non-self-consistent bands) on 8 vCPUs (Intel Xeon).", "Together these used 89 vCPU-minutes."]}}